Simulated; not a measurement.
{"formula": "Na2YbWO4(PO4)", "space_group": "Ibca", "property": "magnetic ground state among collinear orders", "method": {"name": "r²SCAN", "program": "dft", "known_error": "On compounds of Ce, Yb and the actinides in our tests, it told rightly whether a magnet has a net moment or is an antiferromagnet in 29 of 41, and gave moments to 30 of 43 that have no magnetic order. Its competing phases and elements may have used any of our builds. Put on one zero, their energies agreed within 0.13 meV per atom in nine of ten, but about one magnetic run in fifty ended in another state."}, "notes": ["The moments are spins alone, and a site's is that within a sphere whose radius is about 0.4 of its atom's shortest bond.", "The values with spin–orbit coupling rest on a further run, with no atom moved and the spins started along c. All the others leave it out.", "r²SCAN binds trivalent Yb too weakly, by about 0.6 eV for each Yb atom beyond its usual error, and divalent YbCl₂ by 0.4, in our tests against measurement. It also puts Yb's filled 4f levels too high, which narrows the gap of a compound of divalent Yb or closes it.", "Beside the open 4f shell of trivalent Ce, Eu or Yb, the gap in r²SCAN usually opens at the 4f levels, and was 4 to 8 times too narrow in our tests on five oxides.", "With spin–orbit coupling a gap in r²SCAN is usually too narrow, so it needn't be nearer the real one than the gap without."], "caution": "Some of these results are doubtful; see the notes after them.", "structure": {"cell": {"a": 6.808, "b": 12.021, "c": 17.95}, "sites": [["Na", "16f", 0.0063, 0.0562, 0.1541], ["Yb", "8d", 0.25, 0.3221, 0], ["W", "8e", 0, 0.25, 0.3232], ["P", "8d", 0.25, 0.0689, 0], ["O", "16f", 0.0445, 0.1298, 0.769], ["O", "16f", 0.0737, 0.1488, 0.0075], ["O", "16f", 0.2122, 0.2246, 0.3799], ["O", "16f", 0.2382, 0.0074, 0.5683]], "relaxed_in": "r²SCAN", "starting_structure": "a calculated one from the Materials Project"}, "values": {"magnetic_order": "ferromagnetic", "kind_of_order_is_decided_in_this_method": false, "net_moment_μB_per_formula_unit": 1.0, "magnetisation_T": 0.063, "site_moments_μB": {"Yb": 0.95}, "with_spin_orbit": {"sizes_of_spin_moments_μB": {"Yb": 0.88}, "net_spin_moment_μB_per_formula_unit": 0.92}, "without_it_on_the_same_k_points": {"sizes_of_spin_moments_μB": {"Yb": 0.95}, "net_spin_moment_μB_per_formula_unit": 1.0}, "list_of_orders": [{"order": "spins opposed in none of the Yb–Yb pairs at 3.82 Å, none at 5.47 Å and all at 9.14 Å", "energy_meV_per_magnetic_atom": 0.0}, {"order": "parallel spins", "energy_meV_per_magnetic_atom": 0}, {"order": "spins opposed in half of the Yb–Yb pairs at 3.82 Å, half at 5.47 Å and half at 9.14 Å", "energy_meV_per_magnetic_atom": 0.0}, {"order": "spins opposed in all of the Yb–Yb pairs at 3.82 Å, all at 5.47 Å and none at 9.14 Å", "energy_meV_per_magnetic_atom": 0.1}]}, "ground_state": {"method": "r²SCAN", "program": "dft", "energy_above_hull_meV_per_atom": 17}, "notes_on_the_results": {"notes": ["By their coarse meshes of k-points, the list's energies can be several meV off.", "The lowest orders that were compared lie within 1 meV per magnetic atom of each other, so in this method the crystal would order only below about 10 K, if at all, unless other pairs of spins couple more strongly.", "The magnetic order is undecided, since the lowest states are too close to rank with confidence. One of them has opposed spins and no net moment, and the values are for another.", "This is the lowest state found from 15 collinear starts. The list's distances and energies, per Yb, are from rougher runs with fewer k-points, on the structure relaxed from parallel spins. The gap depends on the order: in r²SCAN and on the same k-points, another state, with opposed spins and no net moment, has a gap that is 0.06 eV wider. The list leaves out further states, from +0.1 up.", "The ground state's band edges weren't searched for again with spin–orbit coupling, so its gap with that may be too wide."]}}